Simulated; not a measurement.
{"formula": "Cs2Na3H5", "space_group": "C2/m", "property": "spin–orbit splittings at the band edges", "method": {"name": "r²SCAN with spin–orbit coupling", "program": "dft", "known_error": "In our tests on 11 semiconductors with no atom heavier than tellurium, r²SCAN's split-off energies were typically 5% under the measured ones (in Carrier and Wei, arXiv:cond-mat/0403409), while its gaps are usually too narrow, and its spin splittings have had only one test against measurement (Sakano et al., arXiv:1205.3005)."}, "notes": ["The bands, and so the gap, were made self-consistent with spin–orbit coupling, with no atom moved.", "The crystal has an inversion, which with time reversal keeps every level twofold, so no band's spins are split.", "Coordinates of k are in the reciprocal axes of the conventional cell.", "The remaining notes are on the crystal's structure and ground state.", "The gap in r²SCAN is typically 20 to 30% too narrow, by our tests."], "structure": {"cell": {"a": 13.589, "b": 3.945, "c": 9.084, "beta": 117.83}, "sites": [["Cs", "4i", 0.1859, 0, 0.7461], ["Na", "2a", 0, 0, 0], ["Na", "4i", 0.4323, 0, 0.6797], ["H", "2d", 0, 0.5, 0.5], ["H", "4i", 0.1388, 0, 0.2983], ["H", "4i", 0.4105, 0, 0.0732]], "relaxed_in": "r²SCAN", "starting_structure": "a calculated one from the Alexandria database"}, "values": {"r²SCAN_gap_without_the_coupling_eV": 3.62, "r²SCAN_gap_with_the_coupling_eV": 3.62, "valence_top_at": "near k = (0.98, 0.44, −0.48)", "conduction_bottom_at": "near k = (1, 0.42, −0.5)", "valence_spin_splitting_meV": 0, "valence_spin_splitting_coefficient_α_eV_Å": 0, "conduction_spin_splitting_meV": 0, "conduction_spin_splitting_coefficient_α_eV_Å": 0}, "ground_state": {"method": "r²SCAN", "program": "dft", "energy_above_hull_meV_per_atom": 32, "magnetic_order": "none"}, "notes_on_the_results": {"notes": ["Without the coupling, neither edge is a threefold level that lies clear of the other bands, so no split-off energy is given."]}, "run_times": {"this_property": ["r²SCAN+SOC single point with band energies (10 atoms, 48 k-points, with a search for the band edges over many further k-points): 12 s on 16 vCPUs (Intel Xeon)."]}}